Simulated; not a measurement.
{"formula": "Hf3CoAl3Si2", "space_group": "P-62m", "property": "relaxed structure and formation energy", "method": {"name": "r²SCAN", "program": "dft", "known_error": "On magnetic metals in our tests, it missed measured formation enthalpies by 0.08 eV per atom and volumes by 2% on average. Its competing phases and elements may have used any of our builds. Put on one zero, their energies agreed within 0.13 meV per atom in nine of ten, but about one magnetic run in fifty ended in another state."}, "notes": ["A learned potential took the relaxation's first steps, and DFT finished it. No distortion of lower symmetry was looked for, except any that an order of spins or orbitals brings, so the crystal may be unstable against one.", "The values with spin–orbit coupling rest on a further run, with no atom moved and the spins started along c. All the others leave it out.", "The hull is built from a list of measured and predicted phases of these elements, in the same method. Most of those were relaxed by a learned potential and then loosely by DFT, which in a few left the potential's cell as it was.", "In our tests the cohesive energies of 22 transition metals missed by 0.4 eV per atom on average, and a compound carries its elements' errors in proportion.", "The states at the Fermi level are averaged over about 0.1 eV.", "Our list of phases has no other structure of this formula, so none was compared.", "r²SCAN puts the magnetic metals Cr, Fe and Co too low in energy beside many of their compounds, so one that has been made can seem unstable, most of all where that element is among its competing phases. In our tests, the formation energies of CoSb, Co₂P, Zr₂Co, HfCo₂, FeGe, FeSi and Cr₃Si lay about 0.1 to 0.2 eV per atom above measured ones, but those of Pt's alloys with Cr or Fe (CrPt₃, FePt, FePt₃ and Fe₃Pt) lay about as far below.", "r²SCAN can give a metal moments that are too large, or that the real one lacks, and can choose the wrong order."], "structure": {"cell": {"a": 6.585, "c": 3.829}, "sites": [["Hf", "3f", 0.3965, 0, 0], ["Co", "1a", 0, 0, 0], ["Al", "3g", 0.7616, 0, 0.5], ["Si", "2d", "1/3", "2/3", 0.5]], "relaxed_in": "r²SCAN", "before_relaxation": {"source": "a calculated one from the Alexandria database", "space_group": "P-62m", "cell": {"a": 6.601, "c": 3.855}, "sites": [["Hf", "3f", 0.3998, 0, 0], ["Co", "1a", 0, 0, 0], ["Al", "3g", 0.7625, 0, 0.5], ["Si", "2d", "1/3", "2/3", 0.5]]}}, "values": {"formation_energy_eV_per_atom": -0.629, "energy_above_hull_meV_per_atom": 42, "cohesive_energy_eV_per_atom": 5.51, "band_gap_eV": 0.0, "states_at_fermi_level_per_eV_per_atom": 0.43, "unenhanced_sommerfeld_coefficient_mJ_per_K2_per_mol_of_atoms": 1.02, "density_g_per_cm3": 8.45, "volume_Å3_per_atom": 15.98, "magnetic_order": "ferromagnetic", "kind_of_order_is_decided_in_this_method": true, "net_moment_μB_per_formula_unit": 1.31, "formation_energy_with_spin_orbit_eV_per_atom": -0.632, "band_gap_with_spin_orbit_eV": 0.0, "states_at_fermi_level_with_spin_orbit_per_eV_per_atom": 0.42, "dimensions_of_bonding": 3, "is_polar": false, "nearest_neighbours_Å": {"Co–Al": 2.48, "Al–Si": 2.57, "Hf–Co": 2.61}, "neighbours": {"Hf": "1 Co at 2.61 Å, 4 Si at 2.78 Å, 6 Al (4 at 2.97 and 2 at 3.07 Å) and 4 Hf at 3.50 Å", "Co": "6 Al at 2.48 Å and 3 Hf at 2.61 Å", "Al": "2 Co at 2.48 Å, 2 Si at 2.57 Å, 2 Al at 2.72 Å and 6 Hf (4 at 2.97 and 2 at 3.07 Å)", "Si": "3 Al at 2.57 Å and 6 Hf at 2.78 Å"}, "shortest_distances_of_other_pairs_Å": {"Si–Si": 3.8, "Co–Co": 3.83}, "lowest_mixture_of_other_formulas": [{"formula": "HfSi", "space_group": "Pnma", "share_of_atoms": 0.444, "formation_energy_eV_per_atom": -0.857, "structure_is_from": "the Materials Project"}, {"formula": "HfAl2", "space_group": "P6_3/mmc", "share_of_atoms": 0.333, "formation_energy_eV_per_atom": -0.512, "structure_is_from": "the Materials Project"}, {"formula": "CoAl", "space_group": "Pm-3m", "share_of_atoms": 0.222, "formation_energy_eV_per_atom": -0.537, "structure_is_from": "the Materials Project"}], "energy_above_that_mixture_meV_per_atom": 42}, "notes_on_the_results": {"notes": ["The formation energy is relative to hcp Hf, ferromagnetic fcc Co (lower in r²SCAN than its usual form), fcc Al and diamond Si."]}, "run_times": {"relaxation_and_ground_state": ["The learned potential PET-OMat, first guess at the structure, which DFT may not use (9 atoms): 14 s on 4 vCPUs (Intel Xeon).", "r²SCAN single point, 8 runs (9 atoms): from 6 s (243 k-points, light settings) to 48 s (832 k-points, spin-polarised) on 4 vCPUs (AMD EPYC), summing to 2.6 min.", "r²SCAN single point, 3 runs (spin-polarised): from 22 s (18 atoms, 162 k-points, light settings) to 63 s (36 atoms, 108 k-points, light settings) on 16 vCPUs (AMD EPYC), summing to 2.0 min.", "r²SCAN relaxation (9 atoms, 360 k-points, spin-polarised, 5 steps): 17 s on 16 vCPUs (AMD EPYC).", "r²SCAN single point (18 atoms, 180 k-points, spin-polarised, light settings): 61 s on 16 vCPUs (AMD EPYC).", "r²SCAN single point (18 atoms, 135 k-points, spin-polarised, light settings): 48 s on 4 vCPUs (AMD EPYC).", "r²SCAN single point with band energies (9 atoms, 832 k-points, bands at 144 k-points, spin-polarised): 23 s on 16 vCPUs (AMD EPYC).", "r²SCAN single point with density of states (9 atoms, 200 k-points, 1,600-point k-mesh for the density of states, spin-polarised): 16 s on 16 vCPUs (AMD EPYC).", "r²SCAN+SOC single point with density of states (9 atoms, 200 k-points, 1,600-point k-mesh for the density of states): 39 s on 16 vCPUs (AMD EPYC).", "Together these used 88 vCPU-minutes."]}}